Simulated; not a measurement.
{"series": "CC(O)CHC(C)O* → CHC(C)O* + CCO* on Rh(211)", "what_changes": "the layer that covers the face", "about": "These values are gathered from the members' own records, and the series may have further members that aren't given here. A pair of members is compared in the methods that have both. The methods disagree on it if two put it in opposite orders, each by more than any stated margin, and it's otherwise too close to tell if one is within that margin. Signs are counted likewise. A percentage is null where the mean size is within the margin. Agreement between methods doesn't show that they're right.", "quantities": [{"quantity": "the top above the reactants, in eV", "methods_and_checks": ["Plane-wave PAW DFT. rev-vdW-DF2 made the structures and vibrations, from starts that learned potentials proposed, and r²SCAN+rVV10, optB88-vdW and RPBE are single points on those structures. optB88-vdW is close kin to rev-vdW-DF2, so their agreement shows little. RPBE has no dispersion, so it binds large fragments too weakly, to the slab and to each other. A star marks what is adsorbed. Energies are electronic, with no zero-point energy unless they say so. PET-MAD ran with D3 dispersion. A covered cell keeps its whole layer, and no barrier to getting through that is counted. Against 15 barriers of small molecules on Ru, Rh, Ir and NiAl, derived from measurements (three are those of functionals that match molecular beams, one of them RPBE), the mean absolute error was 0.41 eV (46% of the mean size) in rev-vdW-DF2, 0.50 (55%) in r²SCAN+rVV10, 0.35 (39%) in optB88-vdW and 0.16 (18%) in RPBE. On average rev-vdW-DF2 put the 7 from the gas 0.56 eV (77%) too low, the 5 splittings on the surface 0.29 eV (31%) too low and the 3 recombinations 0.28 eV (22%) too high. In rev-vdW-DF2, 29 differences between them of over 0.2 eV (0.87 on average) were 58% off, and 86% had the right sign. So rev-vdW-DF2 missed our pass mark (0.2 eV and 25%, with differences under 50% off and 85% right in sign). RPBE met it. Trends between faces are barely tested. No measured case had a halogen, a precursor or a large ligand, or was on Mo or a silicide. That check is of clean faces. Among spectators only two values were checked, water's binding among O on Ru and CO's barrier to burning among O on Rh (with 0.44 of a layer, against the measured 0.5), and the mean absolute error was 0.18 eV (20% of the mean size) in rev-vdW-DF2, 0.33 (37%) in r²SCAN+rVV10, 0.18 (21%) in optB88-vdW and 0.27 (30%) in RPBE. These are too few for a pass."], "members": [{"member": "none", "rev-vdW-DF2": 1.38, "r²SCAN+rVV10": 1.6, "optB88-vdW": 1.29, "RPBE": 1.0}, {"member": "O*, 6 in the cell, or 5.6 a nm²", "note": "Its own record lists doubts. ", "rev-vdW-DF2": 0.94, "r²SCAN+rVV10": 1.11, "optB88-vdW": 0.87, "RPBE": 0.79}], "agreement": {"margin": 0.05, "all methods but RPBE": {"on_each_member's_sign": {"agree": 2, "disagree": 0}, "on_each_pair's_order": {"agree": 1, "disagree": 0}}, "all methods": {"on_each_member's_sign": {"agree": 2, "disagree": 0}, "on_each_pair's_order": {"agree": 1, "disagree": 0}}, "r²SCAN+rVV10 against rev-vdW-DF2": {"on_each_member's_sign": {"agree": 2, "disagree": 0}, "on_each_pair's_order": {"agree": 1, "disagree": 0}, "mean_difference": 0.195, "mean_absolute_difference_as_percent_of_the_mean_size": 16.8, "mean_absolute_difference_in_changes_between_members_as_percent_of_their_mean_size": 11.4}, "optB88-vdW against rev-vdW-DF2": {"on_each_member's_sign": {"agree": 2, "disagree": 0}, "on_each_pair's_order": {"agree": 1, "disagree": 0}, "mean_difference": -0.08, "mean_absolute_difference_as_percent_of_the_mean_size": 6.9, "mean_absolute_difference_in_changes_between_members_as_percent_of_their_mean_size": 4.5}, "RPBE against rev-vdW-DF2": {"on_each_member's_sign": {"agree": 2, "disagree": 0}, "on_each_pair's_order": {"agree": 1, "disagree": 0}, "mean_difference": -0.265, "mean_absolute_difference_as_percent_of_the_mean_size": 22.8, "mean_absolute_difference_in_changes_between_members_as_percent_of_their_mean_size": 52.3}}}]}